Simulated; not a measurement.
{"formula": "Y4Rh2Au", "space_group": "R-3m", "property": "orbital make-up of the electronic states", "method": {"name": "r²SCAN, with Löwdin's projections of the states", "program": "our DFT code", "known_error": "In our tests on 61 crystals, our DFT code and VASP agreed within 0.05 eV on a centre and 1 point on a share nine times in ten, but another choice of orbitals often changes a share by 10 to 60% of itself, and typically moves a centre by 0.1 eV, or by 0.3 for an early metal's d and 0.7 for a metal's p."}, "notes": ["Our DFT code projects the states on free atoms' orbitals, made orthogonal by Löwdin's method, and our own script averages over energy, so counts and shares are approximate.", "A shell's centre is the mean energy of the middle 80% of its filled states, over all its element's atoms, and its marks are the means around their 10% and 90% points. Its count includes its share of the bonds, so a formally empty shell has one too.", "Energies are from the Fermi level, and states are counted down to −12 eV, or −17 for Y 4d. A shell may have gaps between its marks, so its centre is a mean and needn't be a level. Weight in a distant band can pull a mark far out, and the centre too.", "Densities of states are of both spins, and are converged to about 5%, except beside narrow peaks and in dips. Those at the Fermi level are averaged over about 0.1 eV, so beside a steep edge they take in its tail.", "The rest of the states lies in shells that aren't named, such as most elements' outer s, or in no orbital, as between the atoms. Most metals' empty p shells aren't projected on, so their neighbours' counts and shares take in part of that weight.", "The d shell of Y is wide enough to take in part of the neighbours' states, so its weight in the filled states and at the Fermi level can be too high.", "These states are calculated without spin–orbit coupling, which would split Au 5d."], "structure": {"cell": {"a": 4.878, "c": 23.845}, "sites": [["Y", "6c", 0, 0, 0.1278], ["Y", "6c", 0, 0, 0.3786], ["Rh", "6c", 0, 0, 0.2504], ["Au", "3a", 0, 0, 0]], "relaxed_in": "r²SCAN", "starting_structure": "a calculated one from the Alexandria database"}, "values": {"filled_shells": {"Y 4d": {"electrons_per_atom": 2.0, "centre_eV": -2.15, "lower_mark_eV": -4.7, "upper_mark_eV": -0.4}, "Rh 4d": {"electrons_per_atom": 8.4, "centre_eV": -2.51, "lower_mark_eV": -3.0, "upper_mark_eV": -1.9}, "Au 5d": {"electrons_per_atom": 9.5, "centre_eV": -5.42, "lower_mark_eV": -5.6, "upper_mark_eV": -4.6}}, "states_at_the_fermi_level_per_eV_per_atom": 0.57, "mean_states_per_eV_per_atom_in_ranges_from_the_fermi_level": {"−1.5 to 0 eV": 0.45, "−0.3 to 0 eV": 0.52, "0 to 0.3 eV": 0.66, "0 to 1.5 eV": 0.89}, "shares_at_the_fermi_level_percent": {"Y 4d": 59, "Rh 4d": 12, "Au 5d": 2, "the rest": 26}, "states_at_the_fermi_level_per_eV_per_atom_of_its_element": {"Y 4d": 0.59, "Rh 4d": 0.25, "Au 5d": 0.087}}, "ground_state": {"method": "r²SCAN", "program": "our DFT code", "energy_above_hull_meV_per_atom": 64, "magnetic_order": "none"}, "notes_on_the_results": {"notes": ["Within 1.5 eV of the Fermi level the density of states, per eV and atom and averaged over about 0.1 eV, is highest (1.23) at the upper end of that range. Within 1.5 eV of the Fermi level it is lowest (0.28) at −1.45 eV."]}, "run_times": {"this_property": ["Our DFT code, r²SCAN single point with density of states (7 atoms, 9×9×9 k-mesh, 16×16×16 k-mesh for the density of states): 25 s on 16 vCPUs (AMD EPYC)."]}}